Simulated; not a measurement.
{"formula": "CuGaS2", "space_group": "I-42d", "property": "how the gap and the moments change with volume and pressure", "method": {"name": "a calculation under pressure, starting from the crystal as relaxed in optB86b-vdW", "program": "VASP 6.6.1", "run_in": "optB86b-vdW", "as_run": ["VASP calculated the response to pressure, in optB86b-vdW."], "in_general": "The crystal is held at 2% less and more volume, or 1% if its gap is narrow, with its shape and atoms relaxed, in the ground state's own method and magnetic order. The gap is that method's own, and not a hybrid's. No slope counts where the two sides differ widely, as when another band edge or spin state takes over. Our DFT code or VASP gives each cell's forces, stress, moments and levels. Our DFT code relaxes the atoms, and our own scripts do so for VASP, whose stress they correct for its cutoff. They also choose the cells and take differences."}, "structure": {"cell": {"a": 5.337, "c": 10.567}, "sites": [["Cu", "4a", 0, 0, 0], ["Ga", "4b", 0, 0, 0.5], ["S", "8d", 0.2475, 0.25, 0.125]], "relaxed_in": "optB86b-vdW", "starting_structure": "a measured one from the Crystallography Open Database"}, "values": {"gap's_slope_with_the_logarithm_of_the_volume_in_eV": -4.99, "gap's_slope_with_pressure_in_meV_per_GPa": 61.7, "least_direct_gap's_slope_with_the_logarithm_of_the_volume_in_eV": -4.99, "growth_of_the_moments_for_1%_more_volume_in_%": null, "bulk_modulus_under_hydrostatic_pressure_in_GPa": 81}, "notes_on_the_results": {"notes": ["VASP calculated the response to pressure, in optB86b-vdW.", "Under pressure: with 2% less and more volume (steps of 0.02 in ln V), and the shape and atoms relaxed, the pressure changes by +1.77 and −1.46 GPa, which is a bulk modulus of 80.9 GPa. Each 1% of volume changes a by 0.34% and c by 0.32%.", "The optB86b-vdW gap changes by +101 meV when squeezed and by −98 meV when stretched, so dE/d ln V is −4.99 eV and dE/dP is 61.7 meV per GPa.", "The gap stays direct, so the least direct gap has the same slope."]}, "run_times": {"this_calculation": ["The learned potential PET-OMat, finite-difference Hessian to precondition DFT's relaxation, 5 runs (8 atoms): 8 to 11 s each on 4 vCPUs, summing to 44 s.", "VASP, optB86b-vdW relaxation in a fixed cell, 5 runs (8 atoms, 245 k-points): from 43 s (1 step) to 80 s (2 steps) on 16 vCPUs, summing to 4.8 min.", "VASP, optB86b-vdW single point with band energies, 3 runs (8 atoms, 147 k-points, bands at 40 k-points): 44 to 60 s each on 16 vCPUs, summing to 2.6 min.", "Together these used 2.0 vCPU-hours."]}}